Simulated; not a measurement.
{"formula": "Cu6MgO8", "space_group": "Fm-3m", "property": "Bader charges", "method": {"name": "r²SCAN, with Bader's analysis of the density", "program": "our DFT code", "known_error": "In our tests on over 100 crystals, our DFT code's and VASP's mean charges of an element differed by 0.01 e in the median, and by about 0.3 e at most, in perchlorates, where our DFT code's match a calculation with all the electrons."}, "notes": ["A Bader charge is not an oxidation state: in a salt it's usually smaller, and in an alloy it also counts how the atoms share the space.", "Our own script averages the atoms' charges, and gives any maximum of the density on a bond between two like atoms of a non-metal or metalloid to those atoms.", "Electrons between the atoms, as in an electride, count as an atom's unless the density has a maximum there.", "The remaining notes are on the crystal's structure and ground state.", "Without a U, r²SCAN can turn an insulating oxide or halide with moments into a metal.", "r²SCAN can give a metal moments that are too large, or that the real one lacks, and can choose the wrong order."], "caution": "The crystal's structure or ground state is in some doubt; see the notes after the results.", "values": {"mean_charges_e": {"Cu": 1.15, "Mg": 1.77, "O": -1.09}, "mean_basin_volumes_Å3": {"Cu": 13.5, "Mg": 4.7, "O": 11.6}}, "structure": {"cell": {"a": 9}, "sites": [["Cu", "24d", 0, 0.25, 0.25], ["Mg", "4a", 0, 0, 0], ["O", "32f", 0.1411, 0.1411, 0.1411]], "relaxed_in": "r²SCAN", "starting_structure": "a calculated one, made by putting other elements into a structure from the Materials Project or the Crystallography Open Database and relaxing it with the learned potential PET-OMat"}, "ground_state": {"method": "r²SCAN", "program": "our DFT code", "energy_above_hull_meV_per_atom": 16, "magnetic_order": "ferrimagnetic", "kind_of_order_is_decided_in_this_method": false}, "notes_on_the_results": {"notes": ["The remaining notes are on the crystal's structure and ground state.", "The magnetic order is undecided, since the lowest states are too close to rank with confidence.", "In its magnetic order, a distortion strains the crystal by up to 0.7% and shifts atoms by up to 0.03 Å, which is averaged out in the structure that is given."]}, "run_times": {"this_property": ["Our DFT code, r²SCAN single point with Bader charges (15 atoms, 8×8×8 k-mesh, spin-polarised): 54 s on 16 vCPUs (AMD EPYC)."]}}